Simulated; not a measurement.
{"property": "migration barrier of a dopant or an impurity", "host": "In2O3", "host_structure": "bixbyite", "guest": "P", "defect": "interstitial P", "charge": 5, "unpaired_electrons": 0, "choice_of_charge": "A rough first look in r²SCAN tried the charges +5, +3, +1 and −1, and set aside −1, for which it had no lowest form that held its carriers. This one was taken as the lowest of the rest over part of the gap. It needn't be the stable one at a given Fermi level.", "definition": "The highest point of the lowest path that was found on which the guest can travel without end in at least one direction, counted from the defect's lowest form (a form is a relaxed local minimum), at a fixed charge and spin. As for diffusion in equilibrium, the path needn't pass through that form, though a guest that starts there has to get out of it first. The guest may take a host atom's site while that atom stays beside it (within 3.3 Å for the lowest form, unless the path has a lower one, and about 4.7 Å on the way, or 0.3 Å more in the larger cell). It leaves out the energy to form the defect, and any trapping at others.", "method": "Plane-wave PAW DFT in our DFT code, on the host's r²SCAN lattice, with the supercell fixed and all atoms free. Forms were relaxed from many starts and joined by climbing-image elastic bands, in r²SCAN at 420 eV, in 80 sites with one mean-value k-point. The search then went on from its low forms and hops in 320 sites with one mean-value k-point. In all it took 141 relaxations and 114 bands in r²SCAN. r²SCAN's barrier is from single points on the deciding structures, at 520 eV with 2×2×2 k-points. HSE06's adds to each of those the change from r²SCAN to HSE06 in the 80-site cell, where both relaxed the forms and the bands. HSE06 had no search of its own. The barrier has no spin polarisation. Single points at 420 eV, with the searches' k-points, then tested the lowest form and the highest saddle against r²SCAN's triplet and, if that lay under 2.5 eV above, against a start with opposite spins. Warnings about magnetism can come from those. A charged cell has a uniform background, and no correction, which would nearly cancel in a barrier. There is no zero-point, thermal, spin–orbit or added dispersion term.", "known_errors": "Against measured barriers of interstitials, r²SCAN missed 13 in covalent semiconductors, mostly silicon, by 0.11 eV on average (at worst 0.75 too low); 5 of H, Li and He in TiO₂, SnO₂ and In₂O₃ by 0.42 eV on average (at worst 1.15 too low); and 10 loosely measured ones, most in nitrides, by 0.43 eV on average (at worst 1.15 too low). HSE06 did about as well. None was of a halogen or in HfO₂, ZrO₂ or Al₂O₃, and a measured barrier can include trapping or be along a harder direction. The search can miss a lower form or path. A second one, with other random starts and twice the effort, moved 3 of 97 barriers by over 0.1 eV. VASP, on the same structures, came within 0.02 eV of 18 r²SCAN barriers of closed-shell defects in hosts with a gap, on average, and 0.11 at worst.", "doubts": ["Some of these results are doubtful; see the notes after them."], "migration_barrier_eV": {"r2SCAN": 1.99, "HSE06": 1.99}, "r2SCAN_barrier_is_for_travel": "in all three dimensions", "directions": {"about": "These are r²SCAN's as relaxed, and those by extent count from form A. Directions and planes are in the conventional cell, and stand for their equivalents, which together may span more dimensions than one path does. All but the lowest had a lighter search, and so are upper bounds.", "r2SCAN_barriers_by_extent_of_travel_eV": {"in all three dimensions": 1.99}}, "path": {"about": "Structures and energies here are r²SCAN's as relaxed, before the final single points, and energies count from form A. A letter stands for all of a form's copies by symmetry, and a hop may be taken either way. Up to five of the lowest forms are listed, with those on the path. Other atoms than those named may lie well off their sites.", "forms": {"A": {"r2SCAN_energy_eV": 0.0, "is": "P between the sites. Nearest to the guest are 4 O at 1.53 to 1.56 Å."}, "B": {"r2SCAN_energy_eV": 0.01, "is": "P between the sites. Nearest to the guest are 4 O at 1.53 to 1.55 Å."}, "C": {"r2SCAN_energy_eV": 0.02, "is": "P between the sites. Nearest to the guest are 4 O at 1.52 to 1.56 Å."}, "D": {"r2SCAN_energy_eV": 0.75, "is": "P 0.9 Å from a site of In, with a displaced In atom 3.0 Å from it. Nearest to the guest are 4 O at 1.54 to 1.57 Å."}, "E": {"r2SCAN_energy_eV": 0.89, "is": "P 0.9 Å from a site of In, with a displaced In atom 2.6 Å from it. Nearest to the guest are 4 O at 1.53 to 1.55 Å."}}, "hops": [{"hop": 1, "between": ["B", "A"], "largest_moves": "P by 1.4 Å, In by 1.2 Å and In by 1.1 Å", "r2SCAN_energies_along_it_eV": [0.01, 0.26, 0.65, 1.44, 1.12, 0.22, 0.0]}, {"hop": 2, "between": ["C", "B"], "largest_moves": "O by 1.2 Å and P by 1.1 Å", "r2SCAN_energies_along_it_eV": [0.02, 0.37, 1.28, 1.99, 1.62, 0.77, 0.21, 0.01], "is_the_highest": true}, {"hop": 3, "between": ["A", "A"], "largest_moves": "O by 1.3 Å, O by 1.3 Å and P by 0.6 Å", "r2SCAN_energies_along_it_eV": [0.0, 0.22, 1.46, 1.38, 1.09, 0.15, 0.0]}], "a_sequence_of_hops_that_repeats": [1, 2, 2, 1, 3], "at_the_highest_saddle": "Nearest to the guest are 4 O at 1.54 to 1.69 Å."}, "r2SCAN_as_relaxed_by_sites_in_the_supercell_eV": {"80": 2.56, "320": 1.99, "80, for the larger cell's form and saddle": 2.25}, "structures": {"about": "The cells are the host's r²SCAN ones. The atoms are those within 4.5 Å of the guest, in Å from it, as r²SCAN relaxed them. The saddle needn't lie beside the lowest form.", "space_group": "Ia-3 (206)", "conventional_cell_ang": [[10.157, 0.0, 0.0], [0.0, 10.157, 0.0], [0.0, 0.0, 10.157]], "supercell_ang": [[-10.157, 10.157, 10.157], [10.157, -10.157, 10.157], [10.157, 10.157, -10.157]], "lowest_form": ["P 0.00 0.00 0.00", "O 0.57 0.54 1.31", "O -1.53 0.18 0.04", "O 0.49 -1.46 -0.19", "O 0.42 0.70 -1.34", "In 2.10 -0.78 -1.83", "In -1.71 -1.49 1.87", "In -0.65 2.56 -1.41", "O 3.03 0.21 -0.25", "In 2.28 1.91 1.05", "O 0.68 3.09 0.22", "O -2.20 -2.38 0.05", "O 0.17 -2.09 2.55", "In -0.75 -2.96 -1.47", "O -2.19 0.37 2.68", "O 0.69 -2.00 -2.90", "In -3.37 -0.88 -1.12", "In -2.94 1.85 1.24", "O -2.08 -1.67 -2.62", "In 1.81 -0.78 3.33", "In 1.50 -3.35 1.24", "O -2.15 3.29 -0.17", "O 3.23 0.65 2.53", "O 2.96 -2.13 2.10", "In -0.74 -0.84 -4.08", "In -0.89 1.60 3.88", "O 2.98 0.73 -3.02", "O -1.68 3.04 2.58", "O -4.28 0.64 0.16", "O 0.29 -4.32 -0.26", "O 0.81 3.36 -2.66"], "highest_saddle": ["P 0.00 0.00 0.00", "O -0.77 -1.18 0.60", "O 1.25 0.69 0.58", "O -0.82 0.88 -1.01", "O 0.86 -0.95 -1.11", "O -0.99 1.07 1.60", "In 0.11 -0.06 2.88", "In 0.54 2.72 -0.95", "In -2.77 -0.24 -1.01", "In -0.30 -2.84 -0.90", "In 2.85 0.01 -0.94", "O -1.48 -1.47 -2.24", "O 1.59 1.34 -2.25", "In 0.10 -0.11 -3.07", "O 1.71 -1.44 2.89", "O -3.50 1.17 0.45", "O -1.06 3.63 -0.04", "In -2.35 2.69 1.51", "In -2.49 -2.39 1.77", "O 3.62 -1.40 0.52", "O -1.19 -1.65 3.35", "In 2.75 2.17 1.77", "O 1.47 1.46 3.36", "O 1.31 -3.74 0.04", "O 1.72 3.58 0.57", "O -3.74 -1.63 0.18", "O -1.49 -3.83 0.58", "O 3.97 1.39 0.15", "In 2.64 -2.95 1.65"]}, "notes_on_the_results": {"doubts": ["r²SCAN's barrier changed by -0.57 eV from the smaller supercell to the larger, so it may not be converged in the cell's size."]}, "warnings_in_any_run_including_those_set_aside": {"cutoff_below_recommended": "The cutoff of 420 eV is below the recommended 500 eV.", "lost_moment": "An atom or the cell lost its initial magnetic moment.", "neb_end_point": "The first end point is at least 1.166 eV higher than another geometry on the same side of the energy maximum, so the barrier from this end point is underestimated."}, "run_times": ["a first look at one charge, with several r²SCAN relaxations side by side, in our DFT code (81 atoms): 262 s on 16 vCPUs (AMD EPYC).", "a stretch of the search, which is many r²SCAN relaxations and elastic bands, in our DFT code, 2 runs (81 atoms): 2,975 to 4,116 s each on 16 vCPUs (AMD EPYC).", "r²SCAN single point, in our DFT code, 2 runs (81 atoms): 18 to 27 s each on 16 vCPUs (AMD EPYC).", "a stretch of the search, which is many r²SCAN relaxations and elastic bands, in our DFT code, 2 runs (321 atoms): 1,680 to 6,098 s each on 32 vCPUs (AMD EPYC).", "r²SCAN single point, at the higher cutoff and on the finer mesh, in our DFT code, 3 runs (321 atoms): 585 to 667 s each on 16 vCPUs (AMD EPYC).", "relaxations in r²SCAN and then in HSE06, in our DFT code, 2 runs (81 atoms): 64 to 85 s each on 16 vCPUs (AMD EPYC).", "elastic bands in r²SCAN and then in HSE06, with their ends' relaxations, in our DFT code (81 atoms): 336 s on 16 vCPUs (AMD EPYC).", "HSE06 single point, in our DFT code (81 atoms): 54 s on 16 vCPUs (AMD EPYC).", "r²SCAN single points that test a closed shell against spin-polarised states, in our DFT code (321 atoms): 871 s on 32 vCPUs (AMD EPYC).", "r²SCAN and HSE06 single points that test a closed shell against spin-polarised states, in our DFT code, 2 runs (81 atoms): 319 to 365 s each on 16 vCPUs (AMD EPYC)."]}